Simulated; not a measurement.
{"formula": "Li3Fe(CO3)(PO4)", "space_group": "P2_1/m", "property": "orbital make-up of the electronic states", "method": {"name": "r²SCAN+U (U = 2.5 eV on Fe), with Löwdin's projections of the states", "program": "our DFT code", "known_error": "In our tests on eleven compounds of Cr to Ni, VASP's U, which acts on other orbitals than our DFT code's, gave the d states 1 to 9 points more of the valence edge, in one made the lowest empty state another band's, and moved the d states' centre up by up to 0.4 eV and the anion's p down by up to 0.6 in the five where those were compared, while another choice of orbitals often changes a share by 10 to 60% of itself."}, "notes": ["Our DFT code projects the states on free atoms' orbitals, made orthogonal by Löwdin's method, and our own script averages over energy, so counts and shares are approximate.", "A shell's centre is the mean energy of the middle 80% of its filled states, over all its element's atoms, and its marks are the means around their 10% and 90% points. Its count includes its share of the bonds, so a formally empty shell has one too.", "What a shell has below the lowest energy that is counted, as in the 2s bands of N, O and F, is left out, so its count can be short.", "Energies are from the valence-band top, and states are counted down to −12 eV. A shell may have gaps between its marks, so its centre is a mean and needn't be a level. Weight in a distant band can pull a mark far out, and the centre too.", "The U lowers the filled states of the shell that it acts on and raises the empty ones, so these figures depend on its size.", "The shares of the highest filled and the lowest empty state are means over any states that are degenerate with them. Those within 0.3 eV can differ, since a flatter band nearby can outweigh that state.", "The rest of the states lies in shells that aren't named, such as most elements' outer s, or in no orbital, as between the atoms. Most metals' empty p shells aren't projected on, so their neighbours' counts and shares take in part of that weight.", "The remaining notes are on the crystal's structure and ground state.", "In our tests on oxides, the gap in r²SCAN with a U missed measured ones by 0.5 eV on average, and was about as often too wide as too narrow.", "r²SCAN+U can choose the wrong magnetic order, or give one to a crystal that really has none."], "caution": "The crystal's structure or ground state is in some doubt; see the notes after the results.", "structure": {"cell": {"a": 4.96, "b": 6.341, "c": 8.498, "beta": 97.09}, "sites": [["Li", "2e", 0.1964, 0.25, 0.1035], ["Li", "4f", 0.2715, 0.5146, 0.7277], ["Fe", "2e", 0.7872, 0.25, 0.6697], ["C", "2e", 0.6623, 0.25, 0.9629], ["P", "2e", 0.2677, 0.25, 0.4086], ["O", "2e", 0.1683, 0.25, 0.5707], ["O", "2e", 0.4795, 0.25, 0.8396], ["O", "2e", 0.5821, 0.25, 0.4285], ["O", "2e", 0.592, 0.25, 0.1036], ["O", "2e", 0.9115, 0.25, 0.9388], ["O", "4f", 0.1574, 0.0616, 0.3036]], "relaxed_in": "r²SCAN+U (U = 2.5 eV on Fe)", "starting_structure": "a calculated one from the Materials Project"}, "values": {"filled_shells": {"Fe 3d": {"electrons_per_atom": 6.2, "centre_eV": -3.19, "lower_mark_eV": -6.2, "upper_mark_eV": -0.3}, "C 2p": {"electrons_per_atom": 1.4, "centre_eV": -7.37, "lower_mark_eV": -7.9, "upper_mark_eV": -6.5}, "P 3p": {"electrons_per_atom": 1.1, "centre_eV": -6.94, "lower_mark_eV": -7.9, "upper_mark_eV": -4.6}, "O 2p": {"electrons_per_atom": 5.0, "centre_eV": -4.65, "lower_mark_eV": -8.2, "upper_mark_eV": -2.3}}, "shares_within_0.3_eV_of_the_valence_band_top_percent": {"Fe 3d": 93, "O 2p": 5, "the rest": 2}, "shares_within_0.3_eV_of_the_conduction_band_bottom_percent": {"Fe 3d": 93, "O 2p": 3, "C 2p": 1, "P 3p": 1, "the rest": 3}, "shares_of_the_highest_filled_state_percent": {"Fe 3d": 92, "O 2p": 6, "the rest": 2}, "shares_of_the_lowest_empty_state_percent": {"Fe 3d": 93, "O 2p": 3, "C 2p": 2, "P 3p": 1, "the rest": 2}}, "ground_state": {"method": "r²SCAN+U", "program": "our DFT code", "energy_above_hull_meV_per_atom": 51, "magnetic_order": "antiferromagnetic"}, "notes_on_the_results": {"notes": ["The remaining notes are on the crystal's structure and ground state.", "The electrons with a U may settle in several states, and this is the lowest that a search found in this cell."]}, "run_times": {"this_property": ["Our DFT code, r²SCAN+U single point with density of states (52 atoms, 45 k-points, 385-point k-mesh for the density of states, spin-polarised): 5.1 min on 16 vCPUs (Intel Xeon)."]}}